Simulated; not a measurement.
{"formula": "Bi3SnO7", "space_group": "C222_1", "property": "effective masses", "method": {"name": "r²SCAN without spin–orbit coupling or phonons, as the bare bands' conductivity masses, averaged over each edge's carriers at 300 K", "program": "The DFT code and BoltzTraP2 26.3.1"}, "notes": ["A carrier's mass is the harmonic mean over directions.", "The distance to the next band is the least at one k-point, among the states within 0.1 eV of the edge.", "Spin–orbit coupling on its heavy atoms can change the masses markedly.", "The moments are held in their order, which a real crystal may have lost at 300 K. Another order, even of nearly the same energy, can halve or double a heavy mass.", "Values are capped at 50 mₑ. A heavier mass is only rough, and the interpolation's noise can make it far too light.", "The remaining notes are on the crystal's structure and ground state.", "The ground state's band edges weren't searched for again with spin–orbit coupling, so its gap with that may be too wide. The ground state's two gaps alone don't show whether spin–orbit coupling has inverted the bands.", "r²SCAN can choose the wrong magnetic order, or give one to a crystal that really has none."], "caution": "Some of these results are doubtful; see the notes after them.", "structure": {"cell": {"a": 7.804, "b": 10.763, "c": 7.667}, "sites": [["Bi", "4a", 0.0431, 0, 0], ["Bi", "8c", 0.2349, 0.2626, 0.7618], ["Sn", "4a", 0.5036, 0, 0], ["O", "4b", 0, 0.1378, 0.25], ["O", "4b", 0, 0.5693, 0.25], ["O", "4b", 0, 0.8549, 0.25], ["O", "8c", 0.1803, 0.3633, 0.0435], ["O", "8c", 0.2105, 0.3835, 0.4583]], "relaxed_in": "r²SCAN", "starting_structure": "a calculated one from the Alexandria database"}, "values": {"electron_mass_mₑ": 4.1, "electron_masses_by_direction_mₑ": {"along a": 2.5, "along c": 3.2, "along b": "over 50"}, "electron_density_of_states_mass_mₑ": 5.8, "effective_density_of_conduction_states_at_300_K_per_cm3": 3.5e+20, "distance_to_the_next_conduction_band_of_its_spin_eV": 0.0, "hole_mass_mₑ": 4.9, "hole_masses_by_direction_mₑ": {"along a": 2.4, "along c": 8.7, "along b": 12}, "hole_density_of_states_mass_mₑ": 7.2, "effective_density_of_valence_states_at_300_K_per_cm3": 4.8e+20, "distance_to_the_next_valence_band_of_its_spin_eV": 0.0}, "ground_state": {"method": "r²SCAN", "program": "dft", "energy_above_hull_meV_per_atom": 67, "magnetic_order": "antiferromagnetic"}, "notes_on_the_results": {"notes": ["Electrons: 2.52 mₑ along a, 3.25 along c and 50 along b, with a harmonic mean of 4.14. Their density-of-states mass, with all bands and valleys, is 5.77 mₑ. Two bands of one spin meet at the edge.", "The gap of these bands, 0.25 eV, is well under HSE06's, 0.67, so their edges may be other states than the real ones, or have other shapes.", "The magnetic cell is twice as large as the crystal's primitive cell. That folds the bands, so the next band can be the same one, brought from another wavevector.", "The remaining notes are on the crystal's structure and ground state.", "In r²SCAN, a gap as narrow as this crystal's is often half the real one, or less.", "By the formula's charges, its Bi has a partly filled s shell, so in the real crystal those ions may split into two valences, and have no moments. In our tests the lowest forms of BaBiO₃, SrBiO₃ and BiO₂ had two Bi sites and no moments."], "on_the_method": {"known_error": "We have no test on magnets or on bands as narrow as its electrons' and holes', whose masses depend strongly on the functional, and whose real carriers often hop as small polarons."}}, "run_times": {"this_property": ["r²SCAN single point with band energies, 9 runs (44 atoms, 150 k-points, spin-polarised): from 2.1 min (bands at 1 k-point) to 28 min (bands at 251 k-points) on 16 vCPUs, summing to 2.2 h.", "BoltzTraP2, band interpolation and Boltzmann transport (44 atoms, 16 bands, 419 irreducible k-points): 12 s on 4 vCPUs (AMD EPYC).", "Together these used 36 vCPU-hours."]}}